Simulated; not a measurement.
{"material": "amorphous SiO₂/largely crystalline HfO₂ with an oxide layer of 50% Dy and 50% La", "family": "dipole layers between amorphous silica and largely crystalline hafnia", "design": {"dopant": "La", "codopant": "Dy", "share": 50}, "added_cations_1e14_per_cm2": {"Dy": 3.63, "La": 3.63}, "method": "Learned potentials made this structure. NEP89 quenched the two films, and PET-MAD relaxed them, and then, with every mass set to 25 u, melted the middle of the stack at 5000 K, held it at 3200 K for 4.5 ps, cooled it to 1400 K in 9 ps and then to 100 K, and relaxed it. r²SCAN in our DFT code at 500 eV (PAW, Γ point, dipole correction) then relaxed it for up to 12 steps, towards 0.12 eV/Å. Atoms tagged 0 stayed where the potentials put them, and those tagged 2 moved as one body. The undoped stacks' and crystalline oxides' values were calculated beforehand in our DFT code, with the same PAW files. A threshold shift is the vacuum step of a blank, which is the same stack with a layer of HfO₂, less this stack's. The learned potential is poor for open 4f shells, so it melted Y in place of Dy, and only the DFT relaxation tells the two apart. There Dy is trivalent, with its 4f electrons held in the core, so their levels are left out of the gap.", "check_against_measurements": "This method missed its check: for six elements, differences between mean shifts were 0.32 V off, where 0.25 was allowed and predicting no change gives 0.44. That supports a large change's direction, and not its size. The other quantities are unchecked. Measured with Dy alone, in other stacks: about −0.25 V from a 1 nm cap, of which an unknown share reached the interface (Van Elshocht et al., Journal of Vacuum Science and Technology B 27, 209, 2009).", "limits": "There is no silicon channel, gate metal or fixed charge, and the layer was put at the interface by hand. The potentials have no explicit long-range electrostatics. PET-MAD's energies favour large dipoles more than r²SCAN's do, so it probably exaggerates differences between layers. The slab's free faces can set its gap. The melt's height is fixed by an assumed volume for each oxide, which the added thickness mostly repeats.", "note": "This is one small glass. Its step scatters from glass to glass by 0.6 to 1.2 V, depending on the layer, so only the mean of many is a prediction. A state's shares are as our DFT code divides it among the atoms, and another division would give other shares.", "caution": "Some of these results are doubtful; see the notes after them.", "zero_of_the_shifts": "The blank only adds HfO₂ to HfO₂, which should shift nothing, yet its vacuum step lies 0.26 ± 0.05 V from that of the stack with no layer, for an unknown cause. So the zero of these shifts is unsure by about that much, and those from the blank were mostly more negative than the measured ones.", "threshold_shift_of_all_cells_V": {"mean": -0.479, "standard_error": 0.073, "cells": 128, "mean_from_the_stack_with_no_layer": -0.215}, "r2SCAN": {"vacuum_step_hafnia_less_silica_eV": -1.308, "slab_gap_eV": 3.957, "highest_filled_state_shares": {"Si": 0.01, "O": 0.94, "Hf": 0.03, "Dy": 0.0, "La": 0.03}, "lowest_empty_state_shares": {"Si": 0.0, "O": 0.38, "Hf": 0.15, "Dy": 0.02, "La": 0.45}, "threshold_shift_V": 0.041, "largest_force_left_eV_per_angstrom": 0.119, "dopants": {"Dy": {"effective_coordination_number": 4.73, "oxygen_bond_angstrom": 2.236, "share_of_its_oxygens_on_Si": 0.42, "share_of_its_oxygens_on_Hf": 0.63}, "La": {"effective_coordination_number": 5.61, "oxygen_bond_angstrom": 2.452, "share_of_its_oxygens_on_Si": 0.2, "share_of_its_oxygens_on_Hf": 0.8}}, "Si_O_Si_bridges": 43, "oxygens_on_one_Si": 10, "O_O_bonds": 0}, "structure_from_the_learned_potentials": {"cell_angstrom": [10.5, 10.5, 29.0], "elements": "Si O Si O O O O O O Si O O Si O O O Si O O O Si O O O Si O O O O O Si O Si Si Si Si Si Si O O O O O Si Si O O O Si O O Si O Si Si O O Si O Si O O O O Si O O O O O Si O O O O Hf O O O O Hf O O Hf O Hf Hf O O O O O Hf O Hf O Hf O Hf Hf Hf O Hf O Hf O Hf O Hf O O Hf O O Hf O Hf O O O O O O Hf Hf Hf Hf O O O O Hf O O O O O O O O O Hf O O O Dy Dy O La O O O O O Dy O La La Dy O La O O O", "tags": "11010110011110111000000011111010111100011100100100101001100110111001000112222112122212121111211211121212221122211211221112111221122222221111221211111111111111111111", "positions_angstrom": [[4.043, 3.144, 13.749], [10.432, 3.775, 12.16], [9.562, 9.841, 6.37], [2.425, 9.487, 12.175], [8.583, 8.67, 5.761], [7.773, 4.344, 12.621], [2.66, 2.511, 13.308], [3.155, 3.699, 7.925], [9.185, 4.072, 5.665], [3.268, 8.306, 12.916], [3.476, 8.261, 9.819], [0.195, 0.194, 12.16], [7.31, 7.165, 9.435], [2.905, 9.26, 7.657], [3.686, 5.654, 9.782], [6.493, 3.486, 10.389], [2.919, 9.653, 9.221], [1.441, 1.63, 7.36], [7.373, 2.01, 5.844], [2.531, 6.176, 7.374], [7.741, 3.559, 6.296], [5.068, 5.57, 7.654], [2.299, 7.861, 5.434], [6.284, 1.317, 8.116], [6.533, 1.539, 13.984], [1.186, 3.242, 9.691], [0.345, 8.08, 11.461], [5.044, 3.894, 12.651], [3.891, 0.348, 9.639], [8.574, 0.166, 7.386], [6.158, 9.231, 13.174], [7.752, 3.458, 7.951], [4.267, 7.04, 10.432], [7.724, 4.045, 9.396], [6.515, 3.55, 12.037], [0.022, 4.021, 10.537], [7.122, 0.737, 6.859], [2.515, 6.272, 5.757], [0.587, 4.054, 7.38], [2.803, 0.202, 15.477], [6.704, 1.956, 12.398], [9.606, 4.26, 14.671], [2.121, 0.061, 5.456], [1.067, 1.28, 5.791], [9.823, 6.871, 11.23], [4.037, 5.784, 5.28], [10.129, 0.573, 5.457], [1.404, 9.88, 9.812], [3.575, 5.255, 8.209], [0.416, 9.106, 6.881], [0.017, 5.66, 10.364], [7.108, 8.424, 6.46], [5.857, 7.223, 10.156], [5.492, 5.781, 6.094], [1.964, 9.177, 6.331], [6.819, 10.465, 14.107], [6.238, 9.712, 11.65], [1.657, 3.068, 8.097], [7.347, 8.009, 8.02], [9.346, 4.561, 13.135], [8.514, 7.526, 10.489], [6.373, 9.893, 6.301], [3.888, 7.099, 12.019], [2.451, 7.88, 14.218], [0.98, 9.581, 11.351], [0.985, 2.749, 5.082], [1.237, 5.369, 5.209], [9.066, 3.5, 10.075], [6.233, 7.219, 5.828], [6.572, 4.59, 5.768], [0.334, 4.105, 5.779], [7.523, 4.394, 19.317], [6.756, 7.941, 13.909], [2.484, 8.182, 22.097], [0.721, 3.248, 23.912], [4.233, 7.068, 22.384], [5.978, 5.661, 21.898], [0.407, 1.323, 15.836], [3.83, 9.529, 19.795], [7.737, 0.441, 23.849], [5.981, 2.719, 19.434], [4.229, 3.252, 23.911], [0.727, 0.439, 23.855], [4.226, 1.817, 22.386], [0.668, 1.579, 20.26], [0.733, 7.065, 22.391], [9.352, 5.31, 19.767], [7.724, 3.251, 23.908], [9.558, 6.197, 12.74], [2.838, 6.251, 18.233], [9.363, 6.46, 18.144], [4.253, 1.738, 20.238], [9.475, 4.401, 23.486], [7.841, 6.827, 20.268], [5.93, 6.066, 19.528], [2.471, 0.405, 21.901], [8.356, 8.207, 18.703], [2.428, 8.647, 17.294], [9.308, 0.874, 19.627], [2.474, 4.4, 23.486], [2.484, 7.941, 19.327], [5.976, 2.932, 22.091], [3.621, 8.867, 15.691], [4.225, 5.692, 23.852], [0.722, 1.814, 22.384], [4.239, 8.5, 23.912], [6.383, 7.389, 15.905], [0.957, 6.863, 20.23], [5.978, 4.402, 23.48], [7.732, 8.501, 23.91], [5.983, 8.185, 22.089], [5.854, 9.868, 19.938], [8.966, 2.052, 17.956], [9.476, 5.661, 21.905], [2.462, 0.604, 19.786], [7.674, 1.878, 20.327], [9.486, 9.653, 23.481], [9.486, 8.182, 22.097], [5.722, 2.905, 17.454], [7.435, 2.221, 15.105], [6.045, 0.673, 18.524], [0.737, 8.498, 23.918], [0.384, 4.199, 19.229], [3.058, 5.465, 16.401], [0.934, 10.148, 17.026], [7.728, 1.817, 22.38], [5.985, 9.65, 23.481], [7.987, 9.756, 19.994], [5.475, 9.318, 16.236], [5.98, 0.408, 21.898], [7.724, 5.693, 23.858], [7.732, 7.068, 22.385], [4.229, 0.441, 23.854], [2.474, 2.929, 22.1], [9.481, 0.408, 21.894], [2.469, 5.656, 21.902], [4.162, 6.931, 20.291], [2.264, 1.179, 17.893], [6.132, 5.964, 17.536], [9.556, 9.982, 18.048], [0.727, 5.69, 23.862], [2.484, 9.65, 23.486], [1.235, 9.593, 19.294], [9.475, 2.935, 22.092], [0.18, 9.11, 15.554], [5.838, 0.809, 10.125], [3.87, 2.047, 16.617], [4.522, 9.162, 13.585], [0.402, 3.301, 16.951], [4.966, 1.865, 14.35], [6.264, 8.188, 18.928], [7.954, 8.427, 16.754], [4.382, 6.893, 15.746], [1.188, 5.508, 15.963], [1.359, 0.851, 13.883], [7.787, 6.041, 15.447], [7.495, 4.201, 16.65], [7.59, 0.305, 16.651], [2.535, 4.755, 19.756], [7.605, 5.61, 9.181], [9.968, 6.991, 15.334], [2.738, 3.736, 17.493], [3.886, 3.982, 15.129], [4.796, 4.353, 19.7]]}, "structure_after_r2SCAN": {"cell_angstrom": [10.5, 10.5, 29.0], "elements": "Si O Si O O O O O O Si O O Si O O O Si O O O Si O O O Si O O O O O Si O Si Si Si Si Si Si O O O O O Si Si O O O Si O O Si O Si Si O O Si O Si O O O O Si O O O O O Si O O O O Hf O O O O Hf O O Hf O Hf Hf O O O O O Hf O Hf O Hf O Hf Hf Hf O Hf O Hf O Hf O Hf O O Hf O O Hf O Hf O O O O O O Hf Hf Hf Hf O O O O Hf O O O O O O O O O Hf O O O Dy Dy O La O O O O O Dy O La La Dy O La O O O", "tags": "11010110011110111000000011111010111100011100100100101001100110111001000112222112122212121111211211121212221122211211221112111221122222221111221211111111111111111111", "positions_angstrom": [[4.235, 3.308, 13.479], [10.57, 3.792, 12.139], [9.562, 9.841, 6.37], [2.544, 9.504, 12.159], [8.583, 8.67, 5.761], [7.964, 4.452, 12.632], [2.96, 2.569, 12.923], [3.155, 3.699, 7.925], [9.185, 4.072, 5.665], [3.476, 8.349, 12.835], [3.882, 8.385, 9.736], [0.341, 0.267, 12.059], [7.473, 7.172, 9.41], [2.905, 9.26, 7.657], [3.687, 5.719, 9.758], [6.637, 3.923, 10.286], [3.036, 9.668, 9.199], [1.441, 1.63, 7.36], [7.373, 2.01, 5.844], [2.531, 6.176, 7.374], [7.741, 3.559, 6.296], [5.068, 5.57, 7.654], [2.299, 7.861, 5.434], [6.284, 1.317, 8.116], [6.768, 1.712, 13.689], [1.269, 3.236, 9.694], [0.468, 8.106, 11.537], [5.236, 4.167, 12.492], [3.844, 0.479, 9.598], [8.574, 0.166, 7.386], [6.404, 9.356, 12.872], [7.752, 3.458, 7.951], [4.439, 7.042, 10.366], [7.917, 4.209, 9.3], [6.696, 3.805, 11.896], [0.143, 4.062, 10.528], [7.122, 0.737, 6.859], [2.515, 6.272, 5.757], [0.587, 4.054, 7.38], [3.213, 0.435, 15.245], [6.814, 2.165, 12.099], [9.89, 4.326, 14.645], [2.121, 0.061, 5.456], [1.067, 1.28, 5.791], [9.975, 6.901, 11.204], [4.037, 5.784, 5.28], [10.129, 0.573, 5.457], [1.514, 9.731, 9.784], [3.575, 5.255, 8.209], [0.416, 9.106, 6.881], [0.177, 5.698, 10.336], [7.108, 8.424, 6.46], [6.052, 6.993, 10.172], [5.492, 5.781, 6.094], [1.964, 9.177, 6.331], [7.046, 10.642, 13.722], [6.41, 9.762, 11.326], [1.657, 3.068, 8.097], [7.347, 8.009, 8.02], [9.546, 4.635, 13.125], [8.649, 7.547, 10.496], [6.373, 9.893, 6.301], [4.007, 7.122, 11.933], [2.796, 7.913, 14.21], [1.096, 9.59, 11.333], [0.985, 2.749, 5.082], [1.237, 5.369, 5.209], [9.188, 3.574, 10.026], [6.233, 7.219, 5.828], [6.572, 4.59, 5.768], [0.334, 4.105, 5.779], [8.096, 4.774, 19.007], [7.056, 8.099, 13.594], [3.031, 8.542, 21.77], [1.268, 3.608, 23.586], [4.78, 7.428, 22.057], [6.526, 6.021, 21.572], [0.839, 1.617, 15.59], [4.367, 9.878, 19.474], [8.284, 0.801, 23.522], [6.534, 3.068, 19.125], [4.776, 3.612, 23.584], [1.274, 0.799, 23.528], [4.774, 2.177, 22.059], [1.198, 1.924, 19.937], [1.28, 7.425, 22.064], [9.968, 5.738, 19.453], [8.272, 3.611, 23.582], [9.779, 6.234, 12.709], [3.295, 6.592, 17.932], [9.941, 6.878, 17.811], [4.774, 2.112, 19.897], [10.022, 4.761, 23.159], [8.407, 7.211, 19.946], [6.506, 6.405, 19.226], [3.018, 0.764, 21.574], [8.892, 8.571, 18.361], [2.899, 8.936, 17.044], [9.832, 1.196, 19.332], [3.022, 4.76, 23.159], [3.0, 8.267, 19.054], [6.524, 3.292, 21.764], [4.114, 9.143, 15.473], [4.772, 6.052, 23.525], [1.27, 2.174, 22.057], [4.786, 8.86, 23.586], [6.882, 7.682, 15.64], [1.426, 7.204, 19.926], [6.525, 4.762, 23.153], [8.28, 8.861, 23.583], [6.53, 8.544, 21.762], [6.395, 10.192, 19.62], [9.439, 2.368, 17.657], [10.023, 6.021, 21.578], [2.995, 0.947, 19.48], [8.217, 2.223, 20.016], [10.033, 10.013, 23.155], [10.034, 8.542, 21.77], [6.213, 3.239, 17.152], [7.748, 2.393, 14.739], [6.605, 0.998, 18.21], [1.285, 8.857, 23.591], [0.93, 4.555, 18.948], [3.464, 5.793, 16.1], [1.463, 10.466, 16.747], [8.275, 2.177, 22.053], [6.533, 10.01, 23.154], [8.516, 10.088, 19.703], [5.948, 9.614, 15.958], [6.527, 0.768, 21.572], [8.271, 6.053, 23.531], [8.28, 7.428, 22.058], [4.777, 0.801, 23.527], [3.021, 3.289, 21.774], [10.028, 0.767, 21.567], [3.016, 6.016, 21.576], [4.703, 7.269, 19.959], [2.724, 1.535, 17.59], [6.683, 6.29, 17.245], [10.088, 10.301, 17.754], [1.274, 6.05, 23.536], [3.031, 10.01, 23.159], [1.769, 9.934, 19.026], [10.022, 3.295, 21.765], [0.701, 9.516, 15.198], [5.8, 0.952, 10.1], [4.356, 2.389, 16.37], [4.77, 9.277, 13.326], [0.932, 3.57, 16.723], [5.237, 2.104, 14.135], [6.802, 8.535, 18.586], [8.475, 8.776, 16.403], [4.885, 7.16, 15.52], [1.57, 5.765, 15.749], [1.636, 0.957, 13.677], [8.321, 6.381, 15.175], [8.025, 4.503, 16.373], [8.132, 0.648, 16.327], [3.123, 5.068, 19.436], [8.003, 5.741, 8.922], [10.494, 7.347, 15.086], [3.298, 4.103, 17.28], [3.986, 4.147, 14.841], [5.372, 4.706, 19.39]]}, "notes_on_the_results": {"known_limit": "Where our DFT code holds a lanthanide's 4f shell in the core, it uses pslibrary's PAW files with an added f projector. That projector was set by agreement with VASP, so a repeat in VASP isn't wholly independent. "}, "run_times": ["melt and quench of 2 cells with the learned potential PET-MAD, 64 runs (164 atoms): 2,774 to 5,912 s each on 4 vCPUs (AMD EPYC, Intel Xeon).", "r²SCAN relaxation in our DFT code, 128 runs (164 atoms): 111 to 2,070 s each on 16 vCPUs (AMD EPYC, Intel Xeon).", "HSE06 single point in our DFT code, 4 runs (164 atoms): 469 to 1,177 s each on 16 vCPUs (AMD EPYC, Intel Xeon)."]}